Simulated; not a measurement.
{"material": "amorphous Si₀.₉Nb₀.₁O₂.₀₅ on 4H-SiC", "family": "amorphous insulators on GaN and silicon carbide", "design": {"channel": "4H-SiC", "host": "Si", "guest": "Nb", "share": 0.1, "nitrogen": 0}, "what": "one periodic stack of amorphous Si₀.₉Nb₀.₁O₂.₀₅ and 4H-SiC(0001), with two interfaces", "formula": "Nb4C120H24O84Si151", "method": "Quenched from the melt with the learned potential PET-MAD, and partly relaxed in r²SCAN with the channel's inner planes held. The barriers use this stack's line-up, HSE06 edges for the channel, and dielectric-dependent PBE0 edges for the vibrating glass. The channel is two mirrored halves, whose backs are capped with hydrogen and face each other across a gap.", "check_against_measurements": {"summary": "Barriers for holes were compared with 18 photoemission values from three groups, mostly of simple oxides on GaN. A change of insulator within one group's values was 0.63 eV off, against 1.03 eV for predicting no change, but among the metal oxides alone it was hardly better than predicting no change. Barriers for electrons failed the same check (1.6 eV off, no better than no change), and oxynitrides, the interface's own dipole and the other properties are unchecked.", "properties": {"barrier for holes": {"bar": "missed, with an error in a change of 0.63 eV, where 0.5 was allowed and predicting no change gives 1.03", "least_change_taken_as_resolved": "0.65 eV"}}, "failed": {"barrier for electrons": "an error in a change of 1.63 eV, against a bar of 0.50 and 1.60 for predicting no change"}}, "known_limit": "Against 12 measured cases on GaN and SiC, ten of this method's conduction edges were within about 0.8 eV, as often high as low. MgO's was about 3 eV too low, and that of an oxide of Al and Ti 1.5 eV too high. So a change in the barrier for electrons between insulators was no better than predicting none.", "caveats": ["By our own rule, a cell is partly crystallised if its cations' strongest Bragg peak is over half a perfect crystal's. Glassy ones have 0.15 to 0.4 of it, and some lie between.", "The hybrid's gaps of these glasses can miss those of real films by about 2 eV either way. Silica's is 9.9 eV against a measured 8.9 (Afanas'ev and Stesmans, 2000), and MgO's barriers on GaN are 2.3 eV for holes and 0.1 for electrons, against a measured 1.2 and 2.8 (Supardan and colleagues, 2019)."], "against_photoemission": "This very pair wasn't compared. In the check's SiO₂ on 4H-SiC, the insulator's conduction edge over the channel's valence edge is 0.13 eV above one group's measured value, and the barrier for holes is 0.88 eV above one group's measured value. This design may miss by another amount.", "quench_ps": 13.8, "partly_crystallised": false, "strongest_bragg_peak_of_the_cations": 0.209, "barriers_ev": {"electrons": 1.785, "holes": 3.681}, "r2scan_gap_at_one_k_point_ev": 2.445, "largest_force_left_ev_angstrom": 0.072, "structure_from_learned_potential": {"lattice_angstrom": [[9.228, 5.328, 0.0], [-9.228, 5.328, 0.0], [0.0, 0.0, 45.36]], "sites_fractional": [["Si", 0.0043, 0.5004, 0.6061], ["Si", 0.169, 0.8314, 0.6028], ["Si", 0.9998, 0.0039, 0.6032], ["Si", 0.1761, 0.3321, 0.6046], ["Si", 0.3373, 0.6735, 0.6036], ["Si", 0.3283, 0.1595, 0.6011], ["Si", 0.5131, 0.503, 0.6047], ["Si", 0.6673, 0.8389, 0.6049], ["Si", 0.498, 0.9958, 0.6038], ["Si", 0.663, 0.3295, 0.6038], ["Si", 0.8423, 0.6756, 0.6075], ["Si", 0.8334, 0.1641, 0.6044], ["C", 0.1664, 0.6639, 0.5894], ["C", 0.3354, 0.9975, 0.5891], ["C", 0.1663, 0.1666, 0.5884], ["C", 0.3411, 0.5035, 0.5925], ["C", 0.5032, 0.8356, 0.589], ["C", 0.4984, 0.3313, 0.5896], ["C", 0.6743, 0.6733, 0.5919], ["C", 0.8328, 0.0005, 0.5895], ["C", 0.6667, 0.1648, 0.591], ["C", 0.8344, 0.5017, 0.5929], ["C", 0.0037, 0.8368, 0.591], ["C", 0.0046, 0.3322, 0.5923], ["Si", 0.1662, 0.6657, 0.5485], ["Si", 0.3339, 0.9992, 0.548], ["Si", 0.166, 0.1667, 0.5478], ["Si", 0.3349, 0.5006, 0.5494], ["Si", 0.5007, 0.8339, 0.5482], ["Si", 0.4997, 0.3333, 0.5483], ["Si", 0.6685, 0.6682, 0.5495], ["Si", 0.8328, 1.0, 0.5485], ["Si", 0.6665, 0.1659, 0.5489], ["Si", 0.8338, 0.5011, 0.5498], ["Si", 0.9999, 0.8334, 0.549], ["Si", 0.001, 0.3331, 0.5495], ["C", 0.1667, 0.5, 0.5349], ["C", 0.3333, 0.8333, 0.5349], ["C", 0.1667, 1.0, 0.5349], ["C", 0.3333, 0.3333, 0.5349], ["C", 0.5, 0.6667, 0.5349], ["C", 0.5, 0.1667, 0.5349], ["C", 0.6667, 0.5, 0.5349], ["C", 0.8333, 0.8333, 0.5349], ["C", 0.6667, 1.0, 0.5349], ["C", 0.8333, 0.3333, 0.5349], ["C", 0.0, 0.6667, 0.5349], ["C", 0.0, 0.1667, 0.5349], ["Si", 0.1667, 0.5, 0.4931], ["Si", 0.3333, 0.8333, 0.4931], ["Si", 0.1667, 1.0, 0.4931], ["Si", 0.3333, 0.3333, 0.4931], ["Si", 0.5, 0.6667, 0.4931], ["Si", 0.5, 0.1667, 0.4931], ["Si", 0.6667, 0.5, 0.4931], ["Si", 0.8333, 0.8333, 0.4931], ["Si", 0.6667, 1.0, 0.4931], ["Si", 0.8333, 0.3333, 0.4931], ["Si", 0.0, 0.6667, 0.4931], ["Si", 0.0, 0.1667, 0.4931], ["C", 0.1667, 0.6667, 0.4792], ["C", 0.3333, 0.0, 0.4792], ["C", 0.1667, 0.1667, 0.4792], ["C", 0.3333, 0.5, 0.4792], ["C", 0.5, 0.8333, 0.4792], ["C", 0.5, 0.3333, 0.4792], ["C", 0.6667, 0.6667, 0.4792], ["C", 0.8333, 0.0, 0.4792], ["C", 0.6667, 0.1667, 0.4792], ["C", 0.8333, 0.5, 0.4792], ["C", 0.0, 0.8333, 0.4792], ["C", 0.0, 0.3333, 0.4792], ["Si", 0.1667, 0.6667, 0.4376], ["Si", 0.3333, 0.0, 0.4376], ["Si", 0.1667, 0.1667, 0.4376], ["Si", 0.3333, 0.5, 0.4376], ["Si", 0.5, 0.8333, 0.4376], ["Si", 0.5, 0.3333, 0.4376], ["Si", 0.6667, 0.6667, 0.4376], ["Si", 0.8333, 0.0, 0.4376], ["Si", 0.6667, 0.1667, 0.4376], ["Si", 0.8333, 0.5, 0.4376], ["Si", 0.0, 0.8333, 0.4376], ["Si", 0.0, 0.3333, 0.4376], ["C", 1.0, 0.5, 0.4239], ["C", 0.1667, 0.8333, 0.4239], ["C", 0.0, 0.0, 0.4239], ["C", 0.1667, 0.3333, 0.4239], ["C", 0.3333, 0.6667, 0.4239], ["C", 0.3333, 0.1667, 0.4239], ["C", 0.5, 0.5, 0.4239], ["C", 0.6667, 0.8333, 0.4239], ["C", 0.5, 1.0, 0.4239], ["C", 0.6667, 0.3333, 0.4239], ["C", 0.8333, 0.6667, 0.4239], ["C", 0.8333, 0.1667, 0.4239], ["Si", 1.0, 0.5, 0.3821], ["Si", 0.1667, 0.8333, 0.3821], ["Si", 0.0, 0.0, 0.3821], ["Si", 0.1667, 0.3333, 0.3821], ["Si", 0.3333, 0.6667, 0.3821], ["Si", 0.3333, 0.1667, 0.3821], ["Si", 0.5, 0.5, 0.3821], ["Si", 0.6667, 0.8333, 0.3821], ["Si", 0.5, 1.0, 0.3821], ["Si", 0.6667, 0.3333, 0.3821], ["Si", 0.8333, 0.6667, 0.3821], ["Si", 0.8333, 0.1667, 0.3821], ["C", 0.1667, 0.6667, 0.3682], ["C", 0.3333, 0.0, 0.3682], ["C", 0.1667, 0.1667, 0.3682], ["C", 0.3333, 0.5, 0.3682], ["C", 0.5, 0.8333, 0.3682], ["C", 0.5, 0.3333, 0.3682], ["C", 0.6667, 0.6667, 0.3682], ["C", 0.8333, 0.0, 0.3682], ["C", 0.6667, 0.1667, 0.3682], ["C", 0.8333, 0.5, 0.3682], ["C", 0.0, 0.8333, 0.3682], ["C", 0.0, 0.3333, 0.3682], ["H", 0.1667, 0.6667, 0.3446], ["H", 0.3333, 0.0, 0.3446], ["H", 0.1667, 0.1667, 0.3446], ["H", 0.3333, 0.5, 0.3446], ["H", 0.5, 0.8333, 0.3446], ["H", 0.5, 0.3333, 0.3446], ["H", 0.6667, 0.6667, 0.3446], ["H", 0.8333, 0.0, 0.3446], ["H", 0.6667, 0.1667, 0.3446], ["H", 0.8333, 0.5, 0.3446], ["H", 0.0, 0.8333, 0.3446], ["H", 0.0, 0.3333, 0.3446], ["Si", 0.9974, 0.5, 0.0023], ["Si", 0.1567, 0.8294, 0.9962], ["Si", 0.9937, 0.0027, 0.0014], ["Si", 0.1726, 0.3444, 0.9992], ["Si", 0.3347, 0.667, 0.9997], ["Si", 0.3302, 0.1712, 0.998], ["Si", 0.4994, 0.5042, 0.0011], ["Si", 0.6646, 0.8465, 0.9978], ["Si", 0.4973, 0.0036, 0.0004], ["Si", 0.6683, 0.3383, 0.0], ["Si", 0.8295, 0.6675, 0.0024], ["Si", 0.8316, 0.1714, 0.0008], ["C", 0.1669, 0.6699, 0.0125], ["C", 0.3261, 1.0, 0.0109], ["C", 0.1654, 0.1713, 0.0126], ["C", 0.3345, 0.5039, 0.0156], ["C", 0.4973, 0.8367, 0.0137], ["C", 0.4992, 0.3347, 0.0129], ["C", 0.6652, 0.6758, 0.0128], ["C", 0.8296, 0.0043, 0.0148], ["C", 0.6646, 0.1708, 0.0144], ["C", 0.8312, 0.5015, 0.0161], ["C", 0.9986, 0.836, 0.0136], ["C", 0.0014, 0.3348, 0.0137], ["Si", 0.1672, 0.6682, 0.0549], ["Si", 0.3313, 0.9995, 0.0544], ["Si", 0.1669, 0.1681, 0.055], ["Si", 0.3333, 0.5006, 0.0561], ["Si", 0.4999, 0.8336, 0.0553], ["Si", 0.4997, 0.333, 0.0551], ["Si", 0.6662, 0.6691, 0.0552], ["Si", 0.832, 0.0002, 0.0558], ["Si", 0.6665, 0.1677, 0.0557], ["Si", 0.8325, 0.4996, 0.0565], ["Si", 0.0005, 0.8337, 0.0554], ["Si", 0.0005, 0.3331, 0.0555], ["C", 0.1667, 0.5, 0.0693], ["C", 0.3333, 0.8333, 0.0693], ["C", 0.1667, 1.0, 0.0693], ["C", 0.3333, 0.3333, 0.0693], ["C", 0.5, 0.6667, 0.0693], ["C", 0.5, 0.1667, 0.0693], ["C", 0.6667, 0.5, 0.0693], ["C", 0.8333, 0.8333, 0.0693], ["C", 0.6667, 1.0, 0.0693], ["C", 0.8333, 0.3333, 0.0693], ["C", 0.0, 0.6667, 0.0693], ["C", 0.0, 0.1667, 0.0693], ["Si", 0.1667, 0.5, 0.111], ["Si", 0.3333, 0.8333, 0.111], ["Si", 0.1667, 1.0, 0.111], ["Si", 0.3333, 0.3333, 0.111], ["Si", 0.5, 0.6667, 0.111], ["Si", 0.5, 0.1667, 0.111], ["Si", 0.6667, 0.5, 0.111], ["Si", 0.8333, 0.8333, 0.111], ["Si", 0.6667, 1.0, 0.111], ["Si", 0.8333, 0.3333, 0.111], ["Si", 0.0, 0.6667, 0.111], ["Si", 0.0, 0.1667, 0.111], ["C", 0.1667, 0.6667, 0.1249], ["C", 0.3333, 0.0, 0.1249], ["C", 0.1667, 0.1667, 0.1249], ["C", 0.3333, 0.5, 0.1249], ["C", 0.5, 0.8333, 0.1249], ["C", 0.5, 0.3333, 0.1249], ["C", 0.6667, 0.6667, 0.1249], ["C", 0.8333, 0.0, 0.1249], ["C", 0.6667, 0.1667, 0.1249], ["C", 0.8333, 0.5, 0.1249], ["C", 0.0, 0.8333, 0.1249], ["C", 0.0, 0.3333, 0.1249], ["Si", 0.1667, 0.6667, 0.1665], ["Si", 0.3333, 0.0, 0.1665], ["Si", 0.1667, 0.1667, 0.1665], ["Si", 0.3333, 0.5, 0.1665], ["Si", 0.5, 0.8333, 0.1665], ["Si", 0.5, 0.3333, 0.1665], ["Si", 0.6667, 0.6667, 0.1665], ["Si", 0.8333, 0.0, 0.1665], ["Si", 0.6667, 0.1667, 0.1665], ["Si", 0.8333, 0.5, 0.1665], ["Si", 0.0, 0.8333, 0.1665], ["Si", 0.0, 0.3333, 0.1665], ["C", 1.0, 0.5, 0.1803], ["C", 0.1667, 0.8333, 0.1803], ["C", 0.0, 0.0, 0.1803], ["C", 0.1667, 0.3333, 0.1803], ["C", 0.3333, 0.6667, 0.1803], ["C", 0.3333, 0.1667, 0.1803], ["C", 0.5, 0.5, 0.1803], ["C", 0.6667, 0.8333, 0.1803], ["C", 0.5, 1.0, 0.1803], ["C", 0.6667, 0.3333, 0.1803], ["C", 0.8333, 0.6667, 0.1803], ["C", 0.8333, 0.1667, 0.1803], ["Si", 1.0, 0.5, 0.222], ["Si", 0.1667, 0.8333, 0.222], ["Si", 0.0, 0.0, 0.222], ["Si", 0.1667, 0.3333, 0.222], ["Si", 0.3333, 0.6667, 0.222], ["Si", 0.3333, 0.1667, 0.222], ["Si", 0.5, 0.5, 0.222], ["Si", 0.6667, 0.8333, 0.222], ["Si", 0.5, 1.0, 0.222], ["Si", 0.6667, 0.3333, 0.222], ["Si", 0.8333, 0.6667, 0.222], ["Si", 0.8333, 0.1667, 0.222], ["C", 0.1667, 0.6667, 0.2359], ["C", 0.3333, 0.0, 0.2359], ["C", 0.1667, 0.1667, 0.2359], ["C", 0.3333, 0.5, 0.2359], ["C", 0.5, 0.8333, 0.2359], ["C", 0.5, 0.3333, 0.2359], ["C", 0.6667, 0.6667, 0.2359], ["C", 0.8333, 0.0, 0.2359], ["C", 0.6667, 0.1667, 0.2359], ["C", 0.8333, 0.5, 0.2359], ["C", 0.0, 0.8333, 0.2359], ["C", 0.0, 0.3333, 0.2359], ["H", 0.1667, 0.6667, 0.2595], ["H", 0.3333, 0.0, 0.2595], ["H", 0.1667, 0.1667, 0.2595], ["H", 0.3333, 0.5, 0.2595], ["H", 0.5, 0.8333, 0.2595], ["H", 0.5, 0.3333, 0.2595], ["H", 0.6667, 0.6667, 0.2595], ["H", 0.8333, 0.0, 0.2595], ["H", 0.6667, 0.1667, 0.2595], ["H", 0.8333, 0.5, 0.2595], ["H", 0.0, 0.8333, 0.2595], ["H", 0.0, 0.3333, 0.2595], ["O", 0.2038, 0.3782, 0.9637], ["Si", 0.6649, 0.0364, 0.9492], ["O", 0.5981, 0.822, 0.7694], ["O", 0.3239, 0.9347, 0.6855], ["O", 0.2989, 0.1336, 0.6364], ["O", 0.7612, 0.7195, 0.6946], ["O", 0.4604, 0.986, 0.7602], ["O", 0.6656, 0.8871, 0.9619], ["O", 0.531, 0.1502, 0.8673], ["O", 0.3897, 0.5405, 0.8636], ["O", 0.3305, 0.1932, 0.8452], ["O", 0.1177, 0.1154, 0.9205], ["Si", 0.864, 0.4379, 0.8519], ["Si", 0.8434, 0.5093, 0.9535], ["O", 0.0475, 0.845, 0.8509], ["O", 0.1943, 0.7353, 0.7892], ["O", 0.8553, 0.0339, 0.9153], ["O", 0.6931, 0.3627, 0.9632], ["Nb", 0.9779, 0.1437, 0.6698], ["Si", 0.377, 0.4871, 0.8293], ["O", 0.7492, 0.6674, 0.8468], ["Si", 0.2016, 0.9111, 0.7098], ["O", 0.6349, 0.3095, 0.6394], ["Si", 0.0834, 0.7311, 0.7641], ["O", 0.5161, 0.0148, 0.9648], ["O", 0.5169, 0.5861, 0.7448], ["Si", 0.2987, 0.8264, 0.8164], ["Si", 0.9607, 0.4302, 0.7472], ["Nb", 0.0537, 0.5212, 0.6851], ["O", 0.7127, 0.0895, 0.7839], ["O", 0.4813, 0.9755, 0.6411], ["O", 0.9739, 0.3984, 0.8353], ["Si", 0.8848, 0.1498, 0.7822], ["O", 0.8268, 0.3509, 0.7244], ["O", 0.3476, 0.7092, 0.6382], ["O", 0.5533, 0.2437, 0.7355], ["O", 0.4215, 0.5993, 0.8017], ["O", 0.9754, 0.4913, 0.9669], ["O", 0.5422, 0.8444, 0.6967], ["Si", 0.4223, 0.1151, 0.7534], ["O", 0.1297, 0.8118, 0.9595], ["O", 0.5561, 0.5013, 0.6397], ["O", 0.0506, 0.8752, 0.6921], ["O", 0.457, 0.6129, 0.9176], ["Nb", 0.6456, 0.9926, 0.6701], ["O", 0.4182, 0.3019, 0.6773], ["O", 0.1555, 0.7954, 0.9006], ["O", 0.0145, 0.2179, 0.8699], ["O", 0.9907, 0.0212, 0.6386], ["O", 0.1486, 0.0941, 0.7995], ["Si", 0.2835, 0.2008, 0.9287], ["Si", 0.5584, 0.9432, 0.781], ["O", 0.8124, 0.165, 0.9648], ["Si", 0.1069, 0.7474, 0.8667], ["O", 0.1593, 0.7763, 0.7322], ["O", 0.5155, 0.4006, 0.8827], ["Si", 0.4348, 0.4901, 0.8936], ["Si", 0.8904, 0.8279, 0.8443], ["O", 0.9298, 0.0416, 0.7654], ["O", 0.0148, 0.5029, 0.6416], ["O", 0.6612, 0.8617, 0.6406], ["O", 0.3233, 0.3679, 0.9192], ["Si", 0.5545, 0.655, 0.7777], ["O", 0.2069, 0.3707, 0.8262], ["Si", 0.2677, 0.227, 0.6604], ["O", 0.8663, 0.7019, 0.6436], ["Si", 0.6734, 0.5406, 0.8221], ["O", 0.919, 0.5855, 0.9229], ["Si", 0.6703, 0.2883, 0.7099], ["Si", 0.5736, 0.3877, 0.6613], ["O", 0.9485, 0.8384, 0.9209], ["Si", 0.9059, 0.7319, 0.6791], ["Si", 0.8705, 0.0661, 0.8795], ["O", 0.3262, 0.1801, 0.9617], ["O", 0.6782, 0.6204, 0.7906], ["O", 0.8214, 0.1482, 0.6408], ["O", 0.4425, 0.5561, 0.6853], ["O", 0.278, 0.0506, 0.7325], ["O", 0.1483, 0.1568, 0.6861], ["O", 0.4884, 0.5023, 0.9655], ["O", 0.3584, 0.1495, 0.9046], ["O", 0.6731, 0.4177, 0.6902], ["Si", 0.3006, 0.1206, 0.8123], ["O", 0.4116, 0.1899, 0.7842], ["O", 0.9427, 0.1608, 0.8153], ["Si", 1.0, 0.9651, 0.7856], ["O", 0.1981, 0.3132, 0.6408], ["O", 0.7291, 0.0675, 0.867], ["O", 0.7516, 0.4438, 0.8275], ["O", 0.1819, 0.8272, 0.6383], ["O", 0.2933, 0.9716, 0.8185], ["O", 0.961, 0.3107, 0.7687], ["Si", 0.669, 0.1596, 0.8841], ["Si", 0.4349, 0.2256, 0.8738], ["O", 0.0985, 0.4978, 0.7256], ["O", 0.2364, 0.7466, 0.8478], ["O", 0.0099, 0.3207, 0.6813], ["O", 0.467, 0.8745, 0.8111], ["O", 0.9695, 0.9954, 0.9663], ["O", 0.9364, 0.6038, 0.6897], ["O", 0.8696, 0.9272, 0.8673], ["O", 0.8861, 0.8822, 0.8117], ["O", 0.2303, 0.6792, 0.6817], ["O", 0.6438, 0.1503, 0.6896], ["Nb", 0.5726, 0.6817, 0.7071], ["O", 0.9649, 0.5915, 0.8663], ["Si", 0.3079, 0.8212, 0.658], ["Si", 0.0412, 0.7584, 0.9276], ["Si", 0.9646, 0.9892, 0.9313], ["O", 0.4995, 0.4388, 0.8261], ["O", 0.6446, 0.0968, 0.9174], ["O", 0.3463, 0.6514, 0.964], ["O", 0.0233, 0.8425, 0.7698], ["Si", 0.0401, 0.2918, 0.8372], ["O", 0.9544, 0.5621, 0.7639], ["Si", 0.3615, 0.5175, 0.9481], ["O", 0.7874, 0.3304, 0.8799], ["O", 0.8252, 0.6428, 0.967], ["O", 0.8183, 0.0225, 0.6917]]}, "structure_after_r2scan": {"lattice_angstrom": [[9.228, 5.328, 0.0], [-9.228, 5.328, 0.0], [0.0, 0.0, 45.36]], "sites_fractional": [["Si", 0.0037, 0.4979, 0.6056], ["Si", 0.1685, 0.8299, 0.6029], ["Si", 0.9993, 0.0013, 0.6028], ["Si", 0.1755, 0.33, 0.6045], ["Si", 0.3367, 0.6711, 0.6035], ["Si", 0.3284, 0.1582, 0.6012], ["Si", 0.5122, 0.5004, 0.605], ["Si", 0.6665, 0.8359, 0.6045], ["Si", 0.4974, 0.994, 0.6037], ["Si", 0.6626, 0.3278, 0.604], ["Si", 0.8418, 0.6727, 0.6075], ["Si", 0.8323, 0.1613, 0.6044], ["C", 0.166, 0.6624, 0.5894], ["C", 0.3347, 0.996, 0.5892], ["C", 0.1664, 0.1649, 0.5884], ["C", 0.3406, 0.5016, 0.5927], ["C", 0.5022, 0.8333, 0.5889], ["C", 0.4982, 0.3296, 0.5897], ["C", 0.6735, 0.6704, 0.5921], ["C", 0.8323, 0.9983, 0.5893], ["C", 0.6664, 0.1634, 0.5911], ["C", 0.8339, 0.4995, 0.5929], ["C", 0.003, 0.8343, 0.591], ["C", 0.0038, 0.33, 0.5923], ["Si", 0.1662, 0.6655, 0.5485], ["Si", 0.3338, 0.999, 0.5481], ["Si", 0.166, 0.1664, 0.5478], ["Si", 0.3349, 0.5003, 0.5494], ["Si", 0.5006, 0.8337, 0.5482], ["Si", 0.4995, 0.3329, 0.5484], ["Si", 0.6684, 0.6678, 0.5495], ["Si", 0.8327, 0.9995, 0.5484], ["Si", 0.6663, 0.1655, 0.5489], ["Si", 0.8336, 0.5006, 0.5498], ["Si", 1.0, 0.833, 0.549], ["Si", 0.0009, 0.3325, 0.5495], ["C", 0.1667, 0.5, 0.5349], ["C", 0.3333, 0.8333, 0.5349], ["C", 0.1667, 1.0, 0.5349], ["C", 0.3333, 0.3333, 0.5349], ["C", 0.5, 0.6667, 0.5349], ["C", 0.5, 0.1667, 0.5349], ["C", 0.6667, 0.5, 0.5349], ["C", 0.8333, 0.8333, 0.5349], ["C", 0.6667, 1.0, 0.5349], ["C", 0.8333, 0.3333, 0.5349], ["C", 0.0, 0.6667, 0.5349], ["C", 0.0, 0.1667, 0.5349], ["Si", 0.1667, 0.5, 0.4931], ["Si", 0.3333, 0.8333, 0.4931], ["Si", 0.1667, 1.0, 0.4931], ["Si", 0.3333, 0.3333, 0.4931], ["Si", 0.5, 0.6667, 0.4931], ["Si", 0.5, 0.1667, 0.4931], ["Si", 0.6667, 0.5, 0.4931], ["Si", 0.8333, 0.8333, 0.4931], ["Si", 0.6667, 1.0, 0.4931], ["Si", 0.8333, 0.3333, 0.4931], ["Si", 0.0, 0.6667, 0.4931], ["Si", 0.0, 0.1667, 0.4931], ["C", 0.1667, 0.6667, 0.4792], ["C", 0.3333, 0.0, 0.4792], ["C", 0.1667, 0.1667, 0.4792], ["C", 0.3333, 0.5, 0.4792], ["C", 0.5, 0.8333, 0.4792], ["C", 0.5, 0.3333, 0.4792], ["C", 0.6667, 0.6667, 0.4792], ["C", 0.8333, 0.0, 0.4792], ["C", 0.6667, 0.1667, 0.4792], ["C", 0.8333, 0.5, 0.4792], ["C", 0.0, 0.8333, 0.4792], ["C", 0.0, 0.3333, 0.4792], ["Si", 0.1667, 0.6667, 0.4376], ["Si", 0.3333, 0.0, 0.4376], ["Si", 0.1667, 0.1667, 0.4376], ["Si", 0.3333, 0.5, 0.4376], ["Si", 0.5, 0.8333, 0.4376], ["Si", 0.5, 0.3333, 0.4376], ["Si", 0.6667, 0.6667, 0.4376], ["Si", 0.8333, 0.0, 0.4376], ["Si", 0.6667, 0.1667, 0.4376], ["Si", 0.8333, 0.5, 0.4376], ["Si", 0.0, 0.8333, 0.4376], ["Si", 0.0, 0.3333, 0.4376], ["C", 1.0, 0.5, 0.4239], ["C", 0.1667, 0.8333, 0.4239], ["C", 0.0, 0.0, 0.4239], ["C", 0.1667, 0.3333, 0.4239], ["C", 0.3333, 0.6667, 0.4239], ["C", 0.3333, 0.1667, 0.4239], ["C", 0.5, 0.5, 0.4239], ["C", 0.6667, 0.8333, 0.4239], ["C", 0.5, 1.0, 0.4239], ["C", 0.6667, 0.3333, 0.4239], ["C", 0.8333, 0.6667, 0.4239], ["C", 0.8333, 0.1667, 0.4239], ["Si", 1.0, 0.5, 0.3821], ["Si", 0.1667, 0.8333, 0.3821], ["Si", 0.0, 0.0, 0.3821], ["Si", 0.1667, 0.3333, 0.3821], ["Si", 0.3333, 0.6667, 0.3821], ["Si", 0.3333, 0.1667, 0.3821], ["Si", 0.5, 0.5, 0.3821], ["Si", 0.6667, 0.8333, 0.3821], ["Si", 0.5, 1.0, 0.3821], ["Si", 0.6667, 0.3333, 0.3821], ["Si", 0.8333, 0.6667, 0.3821], ["Si", 0.8333, 0.1667, 0.3821], ["C", 0.1667, 0.6667, 0.3682], ["C", 0.3333, 0.0, 0.3682], ["C", 0.1667, 0.1667, 0.3682], ["C", 0.3333, 0.5, 0.3682], ["C", 0.5, 0.8333, 0.3682], ["C", 0.5, 0.3333, 0.3682], ["C", 0.6667, 0.6667, 0.3682], ["C", 0.8333, 0.0, 0.3682], ["C", 0.6667, 0.1667, 0.3682], ["C", 0.8333, 0.5, 0.3682], ["C", 0.0, 0.8333, 0.3682], ["C", 0.0, 0.3333, 0.3682], ["H", 0.1667, 0.6667, 0.3446], ["H", 0.3333, 0.0, 0.3446], ["H", 0.1667, 0.1667, 0.3446], ["H", 0.3333, 0.5, 0.3446], ["H", 0.5, 0.8333, 0.3446], ["H", 0.5, 0.3333, 0.3446], ["H", 0.6667, 0.6667, 0.3446], ["H", 0.8333, 0.0, 0.3446], ["H", 0.6667, 0.1667, 0.3446], ["H", 0.8333, 0.5, 0.3446], ["H", 0.0, 0.8333, 0.3446], ["H", 0.0, 0.3333, 0.3446], ["Si", 0.9971, 0.4976, 0.0027], ["Si", 0.155, 0.8264, 0.9959], ["Si", 0.9944, 0.0015, 0.0008], ["Si", 0.1719, 0.3418, 0.999], ["Si", 0.334, 0.6684, 0.0006], ["Si", 0.3305, 0.169, 0.9977], ["Si", 0.4995, 0.503, 0.0012], ["Si", 0.6648, 0.8434, 0.9982], ["Si", 0.4974, 0.0024, 0.0004], ["Si", 0.6673, 0.3351, 0.0004], ["Si", 0.8289, 0.6638, 0.0023], ["Si", 0.8309, 0.1687, 0.0007], ["C", 0.1656, 0.6684, 0.0127], ["C", 0.3258, 0.998, 0.0106], ["C", 0.1658, 0.1698, 0.0123], ["C", 0.3339, 0.503, 0.0154], ["C", 0.4978, 0.8361, 0.0139], ["C", 0.4985, 0.3334, 0.0128], ["C", 0.6653, 0.6732, 0.0129], ["C", 0.8305, 0.0023, 0.0145], ["C", 0.6643, 0.1687, 0.0146], ["C", 0.8309, 0.499, 0.0164], ["C", 0.9974, 0.8342, 0.0131], ["C", 0.0012, 0.3325, 0.0136], ["Si", 0.1669, 0.6679, 0.0551], ["Si", 0.331, 0.9989, 0.0542], ["Si", 0.1669, 0.1678, 0.0548], ["Si", 0.3332, 0.5003, 0.056], ["Si", 0.5, 0.8336, 0.0554], ["Si", 0.4996, 0.3327, 0.0551], ["Si", 0.6663, 0.6688, 0.0552], ["Si", 0.8322, 0.9999, 0.0556], ["Si", 0.6663, 0.1673, 0.0557], ["Si", 0.8325, 0.4991, 0.0566], ["Si", 0.0003, 0.8335, 0.0551], ["Si", 0.0004, 0.3324, 0.0555], ["C", 0.1667, 0.5, 0.0693], ["C", 0.3333, 0.8333, 0.0693], ["C", 0.1667, 1.0, 0.0693], ["C", 0.3333, 0.3333, 0.0693], ["C", 0.5, 0.6667, 0.0693], ["C", 0.5, 0.1667, 0.0693], ["C", 0.6667, 0.5, 0.0693], ["C", 0.8333, 0.8333, 0.0693], ["C", 0.6667, 1.0, 0.0693], ["C", 0.8333, 0.3333, 0.0693], ["C", 0.0, 0.6667, 0.0693], ["C", 0.0, 0.1667, 0.0693], ["Si", 0.1667, 0.5, 0.111], ["Si", 0.3333, 0.8333, 0.111], ["Si", 0.1667, 1.0, 0.111], ["Si", 0.3333, 0.3333, 0.111], ["Si", 0.5, 0.6667, 0.111], ["Si", 0.5, 0.1667, 0.111], ["Si", 0.6667, 0.5, 0.111], ["Si", 0.8333, 0.8333, 0.111], ["Si", 0.6667, 1.0, 0.111], ["Si", 0.8333, 0.3333, 0.111], ["Si", 0.0, 0.6667, 0.111], ["Si", 0.0, 0.1667, 0.111], ["C", 0.1667, 0.6667, 0.1249], ["C", 0.3333, 0.0, 0.1249], ["C", 0.1667, 0.1667, 0.1249], ["C", 0.3333, 0.5, 0.1249], ["C", 0.5, 0.8333, 0.1249], ["C", 0.5, 0.3333, 0.1249], ["C", 0.6667, 0.6667, 0.1249], ["C", 0.8333, 0.0, 0.1249], ["C", 0.6667, 0.1667, 0.1249], ["C", 0.8333, 0.5, 0.1249], ["C", 0.0, 0.8333, 0.1249], ["C", 0.0, 0.3333, 0.1249], ["Si", 0.1667, 0.6667, 0.1665], ["Si", 0.3333, 0.0, 0.1665], ["Si", 0.1667, 0.1667, 0.1665], ["Si", 0.3333, 0.5, 0.1665], ["Si", 0.5, 0.8333, 0.1665], ["Si", 0.5, 0.3333, 0.1665], ["Si", 0.6667, 0.6667, 0.1665], ["Si", 0.8333, 0.0, 0.1665], ["Si", 0.6667, 0.1667, 0.1665], ["Si", 0.8333, 0.5, 0.1665], ["Si", 0.0, 0.8333, 0.1665], ["Si", 0.0, 0.3333, 0.1665], ["C", 1.0, 0.5, 0.1803], ["C", 0.1667, 0.8333, 0.1803], ["C", 0.0, 0.0, 0.1803], ["C", 0.1667, 0.3333, 0.1803], ["C", 0.3333, 0.6667, 0.1803], ["C", 0.3333, 0.1667, 0.1803], ["C", 0.5, 0.5, 0.1803], ["C", 0.6667, 0.8333, 0.1803], ["C", 0.5, 1.0, 0.1803], ["C", 0.6667, 0.3333, 0.1803], ["C", 0.8333, 0.6667, 0.1803], ["C", 0.8333, 0.1667, 0.1803], ["Si", 1.0, 0.5, 0.222], ["Si", 0.1667, 0.8333, 0.222], ["Si", 0.0, 0.0, 0.222], ["Si", 0.1667, 0.3333, 0.222], ["Si", 0.3333, 0.6667, 0.222], ["Si", 0.3333, 0.1667, 0.222], ["Si", 0.5, 0.5, 0.222], ["Si", 0.6667, 0.8333, 0.222], ["Si", 0.5, 1.0, 0.222], ["Si", 0.6667, 0.3333, 0.222], ["Si", 0.8333, 0.6667, 0.222], ["Si", 0.8333, 0.1667, 0.222], ["C", 0.1667, 0.6667, 0.2359], ["C", 0.3333, 0.0, 0.2359], ["C", 0.1667, 0.1667, 0.2359], ["C", 0.3333, 0.5, 0.2359], ["C", 0.5, 0.8333, 0.2359], ["C", 0.5, 0.3333, 0.2359], ["C", 0.6667, 0.6667, 0.2359], ["C", 0.8333, 0.0, 0.2359], ["C", 0.6667, 0.1667, 0.2359], ["C", 0.8333, 0.5, 0.2359], ["C", 0.0, 0.8333, 0.2359], ["C", 0.0, 0.3333, 0.2359], ["H", 0.1667, 0.6667, 0.2595], ["H", 0.3333, 0.0, 0.2595], ["H", 0.1667, 0.1667, 0.2595], ["H", 0.3333, 0.5, 0.2595], ["H", 0.5, 0.8333, 0.2595], ["H", 0.5, 0.3333, 0.2595], ["H", 0.6667, 0.6667, 0.2595], ["H", 0.8333, 0.0, 0.2595], ["H", 0.6667, 0.1667, 0.2595], ["H", 0.8333, 0.5, 0.2595], ["H", 0.0, 0.8333, 0.2595], ["H", 0.0, 0.3333, 0.2595], ["O", 0.2045, 0.3776, 0.963], ["Si", 0.6636, 0.0289, 0.9495], ["O", 0.5905, 0.7919, 0.7662], ["O", 0.3234, 0.9256, 0.6862], ["O", 0.3001, 0.1326, 0.6366], ["O", 0.7596, 0.7116, 0.6949], ["O", 0.4606, 0.9677, 0.7604], ["O", 0.6648, 0.8806, 0.9619], ["O", 0.5502, 0.1439, 0.8656], ["O", 0.378, 0.5055, 0.8621], ["O", 0.3353, 0.1743, 0.8474], ["O", 0.1328, 0.0422, 0.9194], ["Si", 0.8754, 0.4185, 0.8508], ["Si", 0.8401, 0.4985, 0.9537], ["O", 0.0479, 0.8193, 0.8476], ["O", 0.2045, 0.7252, 0.7903], ["O", 0.8862, 0.0398, 0.914], ["O", 0.6905, 0.3534, 0.9636], ["Nb", 0.9742, 0.1347, 0.6694], ["Si", 0.3794, 0.459, 0.8279], ["O", 0.7512, 0.6443, 0.8462], ["Si", 0.2, 0.8956, 0.7109], ["O", 0.6345, 0.3074, 0.6397], ["Si", 0.0898, 0.7107, 0.7651], ["O", 0.5167, 0.0119, 0.9646], ["O", 0.5182, 0.5565, 0.7436], ["Si", 0.3107, 0.8103, 0.8176], ["Si", 0.9632, 0.411, 0.7464], ["Nb", 0.0497, 0.5117, 0.6841], ["O", 0.7167, 0.0597, 0.7806], ["O", 0.4806, 0.9727, 0.6412], ["O", 0.9866, 0.3822, 0.8337], ["Si", 0.8894, 0.1254, 0.7797], ["O", 0.8226, 0.3414, 0.7253], ["O", 0.3461, 0.7059, 0.6382], ["O", 0.5496, 0.2269, 0.7362], ["O", 0.4271, 0.5746, 0.8008], ["O", 0.9739, 0.4848, 0.9674], ["O", 0.541, 0.8369, 0.697], ["Si", 0.4212, 0.0971, 0.7542], ["O", 0.1241, 0.8019, 0.9592], ["O", 0.5544, 0.4968, 0.6401], ["O", 0.0491, 0.862, 0.6935], ["O", 0.4151, 0.566, 0.9166], ["Nb", 0.6412, 0.9831, 0.6697], ["O", 0.4151, 0.2992, 0.6778], ["O", 0.1447, 0.7842, 0.9001], ["O", 0.029, 0.1975, 0.8667], ["O", 0.9898, 0.0157, 0.6383], ["O", 0.1479, 0.0584, 0.803], ["Si", 0.2905, 0.1691, 0.9269], ["Si", 0.5588, 0.9177, 0.7793], ["O", 0.8103, 0.1591, 0.9648], ["Si", 0.109, 0.7298, 0.8661], ["O", 0.1617, 0.7597, 0.7328], ["O", 0.5187, 0.3863, 0.8836], ["Si", 0.4068, 0.4461, 0.8929], ["Si", 0.8901, 0.8054, 0.8434], ["O", 0.9421, 0.0199, 0.7646], ["O", 0.0138, 0.4985, 0.6413], ["O", 0.6581, 0.8554, 0.6403], ["O", 0.2879, 0.3066, 0.9118], ["Si", 0.556, 0.6273, 0.7762], ["O", 0.2114, 0.342, 0.8219], ["Si", 0.2658, 0.2236, 0.6605], ["O", 0.8665, 0.697, 0.6438], ["Si", 0.6784, 0.5176, 0.8215], ["O", 0.9144, 0.569, 0.9227], ["Si", 0.6667, 0.2774, 0.7103], ["Si", 0.5707, 0.3822, 0.6618], ["O", 0.919, 0.8051, 0.9232], ["Si", 0.9035, 0.722, 0.6794], ["Si", 0.8857, 0.051, 0.8781], ["O", 0.3303, 0.1785, 0.9614], ["O", 0.6809, 0.5956, 0.7898], ["O", 0.8193, 0.1427, 0.6408], ["O", 0.4427, 0.5535, 0.6858], ["O", 0.2741, 0.0321, 0.7342], ["O", 0.145, 0.1485, 0.6857], ["O", 0.4877, 0.5068, 0.9653], ["O", 0.3918, 0.1337, 0.9064], ["O", 0.6665, 0.4065, 0.6912], ["Si", 0.3061, 0.0987, 0.8145], ["O", 0.4091, 0.1688, 0.7853], ["O", 0.9419, 0.1399, 0.8133], ["Si", 0.002, 0.9398, 0.7866], ["O", 0.1974, 0.3105, 0.6409], ["O", 0.741, 0.049, 0.8664], ["O", 0.7601, 0.4236, 0.827], ["O", 0.1804, 0.8248, 0.6386], ["O", 0.3203, 0.9619, 0.8219], ["O", 0.9635, 0.2841, 0.7655], ["Si", 0.6821, 0.1432, 0.8831], ["Si", 0.4498, 0.2121, 0.8747], ["O", 0.0982, 0.4836, 0.7244], ["O", 0.244, 0.7302, 0.849], ["O", 0.0038, 0.3109, 0.6811], ["O", 0.4757, 0.8499, 0.8104], ["O", 0.9775, 0.0016, 0.9655], ["O", 0.9298, 0.5911, 0.6899], ["O", 0.8776, 0.9051, 0.8677], ["O", 0.8784, 0.8607, 0.8113], ["O", 0.2253, 0.6715, 0.6815], ["O", 0.6421, 0.1417, 0.6897], ["Nb", 0.5723, 0.6743, 0.7082], ["O", 0.9728, 0.5709, 0.8659], ["Si", 0.3041, 0.8144, 0.658], ["Si", 0.0312, 0.7438, 0.9274], ["Si", 0.9705, 0.9705, 0.9311], ["O", 0.505, 0.4143, 0.8258], ["O", 0.6512, 0.0782, 0.9163], ["O", 0.3454, 0.6573, 0.9645], ["O", 0.022, 0.8143, 0.7716], ["Si", 0.0476, 0.2709, 0.8344], ["O", 0.9658, 0.5405, 0.766], ["Si", 0.3563, 0.5219, 0.9505], ["O", 0.8058, 0.3119, 0.8792], ["O", 0.8214, 0.631, 0.9673], ["O", 0.8158, 0.0109, 0.691]]}, "definitions": "The barrier for holes is the channel's valence edge less the insulator's, and that for electrons is the insulator's conduction edge less the channel's. By our own rule, the glass's valence edge passes over one filled level for every 20 anions, which in oxides usually puts it 0.2 to 0.7 eV under the highest, and with nitrogen can put it further. Its conduction edge passes over up to as many empty levels that are spread over fewer than ten atoms.", "run_times": ["r²SCAN and HSE06 on the channel's crystal (8 atoms): 8 s on 16 vCPUs (Intel Xeon).", "melt, quench and vibrations of the glass with PET-MAD, 6 runs (113 atoms): 2,603 to 3,051 s each on 4 vCPUs (AMD EPYC).", "r²SCAN relaxation of the glass in the DFT code, 6 runs (113 atoms): 96 to 999 s each on 16 vCPUs (AMD EPYC, Intel Xeon).", "levels of the glass in the DFT code, once with HSE06 and twice with dielectric-dependent PBE0, 6 runs (113 atoms): 192 to 512 s each on 16 vCPUs (AMD EPYC, Intel Xeon).", "melt and quench of the insulator on the channel with PET-MAD, 10 runs (287 atoms): 746 to 1,639 s each on 16 vCPUs (AMD EPYC, Intel Xeon).", "r²SCAN relaxation of the stack in the DFT code, 10 runs (383 atoms): 158 to 807 s each on 16 vCPUs (AMD EPYC, Intel Xeon)."]}